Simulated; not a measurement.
{"formula": "Ag2CdZnF8", "space_group": "P-1", "property": "band gap", "method": {"name": "HSE06, without phonons or spin–orbit coupling", "program": "dft", "known_error": "We have no test on such magnets, and in our tests on 44 magnetic insulators of 3d metals HSE06 missed the measured gap by 0.7 eV on average."}, "notes": ["Whether the gap is direct is judged in the zone of the magnetic cell, which is twice as large as the crystal's primitive cell and folds its bands.", "The remaining notes are on the crystal's structure and ground state.", "r²SCAN can choose the wrong magnetic order, or give one to a crystal that really has none."], "structure": {"cell": {"a": 4.943, "b": 4.964, "c": 6.919, "alpha": 85.93, "beta": 86.79, "gamma": 87.9}, "sites": [["Ag", "2i", 0.4907, 0.4905, 0.2611], ["Cd", "1a", 0, 0, 0], ["Zn", "1b", 0, 0, 0.5], ["F", "2i", 0.1779, 0.7974, 0.7345], ["F", "2i", 0.1809, 0.8003, 0.272], ["F", "2i", 0.2896, 0.2638, 0.4854], ["F", "2i", 0.3188, 0.2915, 0.9741]], "relaxed_in": "r²SCAN", "starting_structure": "a calculated one from the Alexandria database"}, "values": {"band_gap_eV": 2.76, "gap_type": "indirect", "least_direct_gap_eV": 2.81, "sizes_of_the_largest_moments_within_atomic_spheres_μB": {"Ag": 0.63}}, "ground_state": {"method": "r²SCAN", "program": "dft", "energy_above_hull_meV_per_atom": 45, "band_gap_eV": 0.98, "magnetic_order": "antiferromagnetic"}, "run_times": {"this_property": ["HSE06 single point with band energies (24 atoms, 30 k-points, bands at 10 k-points, spin-polarised): 4.5 min on 16 vCPUs (Intel Xeon)."]}}